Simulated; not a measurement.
{"formula": "MnRuRhGa", "space_group": "F-43m", "property": "orbital make-up of the electronic states", "method": {"name": "r²SCAN, with Löwdin's projections of the states", "program": "our DFT code", "known_error": "In our tests on 61 crystals, our DFT code and VASP agreed within 0.05 eV on a centre and 1 point on a share nine times in ten, but another choice of orbitals often changes a share by 10 to 60% of itself, and typically moves a centre by 0.1 eV, or by 0.3 for an early metal's d and 0.7 for a metal's p."}, "notes": ["Our DFT code projects the states on free atoms' orbitals, made orthogonal by Löwdin's method, and our own script averages over energy, so counts and shares are approximate.", "A shell's centre is the mean energy of the middle 80% of its filled states, over all its element's atoms, and its marks are the means around their 10% and 90% points. Its count includes its share of the bonds, so a formally empty shell has one too.", "Energies are from the Fermi level, and states are counted down to −12 eV, or −17 for Ga 4s and Ga 4p. A shell may have gaps between its marks, so its centre is a mean and needn't be a level. Weight in a distant band can pull a mark far out, and the centre too.", "Densities of states are of both spins, and are converged to about 5%, except beside narrow peaks and in dips. Those at the Fermi level are averaged over about 0.1 eV, so beside a steep edge they take in its tail.", "The rest of the states lies in shells that aren't named, such as most elements' outer s, or in no orbital, as between the atoms. Most metals' empty p shells aren't projected on, so their neighbours' counts and shares take in part of that weight.", "The remaining notes are on the crystal's structure and ground state.", "r²SCAN can give a metal moments that are too large, or that the real one lacks, and can choose the wrong order."], "caution": "The crystal's structure or ground state is in some doubt; see the notes after the results.", "values": {"filled_shells": {"Mn 3d": {"electrons_per_atom": 5.5, "centre_eV": -2.83, "lower_mark_eV": -4.7, "upper_mark_eV": -1.1}, "Ru 4d": {"electrons_per_atom": 7.5, "centre_eV": -2.38, "lower_mark_eV": -4.8, "upper_mark_eV": -0.7}, "Rh 4d": {"electrons_per_atom": 8.4, "centre_eV": -2.89, "lower_mark_eV": -4.9, "upper_mark_eV": -1.0}, "Ga 4s": {"electrons_per_atom": 1.2, "centre_eV": -7.3, "lower_mark_eV": -8.8, "upper_mark_eV": -2.1}, "Ga 4p": {"electrons_per_atom": 2.3, "centre_eV": -3.8, "lower_mark_eV": -5.9, "upper_mark_eV": -1.2}}, "states_at_the_fermi_level_per_eV_per_atom": 0.49, "mean_states_per_eV_per_atom_in_ranges_from_the_fermi_level": {"−1.5 to 0 eV": 0.91, "−0.3 to 0 eV": 0.52, "0 to 0.3 eV": 0.47, "0 to 1.5 eV": 0.44}, "shares_at_the_fermi_level_percent": {"Ru 4d": 43, "Rh 4d": 24, "Mn 3d": 23, "Ga 4p": 5, "Ga 4s": 1, "the rest": 4}, "states_at_the_fermi_level_per_eV_per_atom_of_its_element": {"Mn 3d": 0.46, "Ru 4d": 0.85, "Rh 4d": 0.47, "Ga 4s": 0.023, "Ga 4p": 0.1}}, "structure": {"cell": {"a": 5.995}, "sites": [["Mn", "4a", 0, 0, 0], ["Ru", "4c", 0.25, 0.25, 0.25], ["Rh", "4d", 0.75, 0.75, 0.75], ["Ga", "4b", 0.5, 0.5, 0.5]], "relaxed_in": "r²SCAN", "starting_structure": "a calculated one from the Alexandria database"}, "ground_state": {"method": "r²SCAN", "program": "our DFT code", "energy_above_hull_meV_per_atom": 11, "magnetic_order": "antiferromagnetic"}, "notes_on_the_results": {"notes": ["Within 1.5 eV of the Fermi level the density of states, per eV and atom and averaged over about 0.1 eV, is highest (1.86) at the lower end of that range. Within 1.5 eV of the Fermi level it is lowest (0.23) at +0.85 eV.", "The remaining notes are on the crystal's structure and ground state.", "In its magnetic order, a distortion shifts atoms by up to 0.01 Å, which is averaged out in the structure that is given."]}, "run_times": {"this_property": ["Our DFT code, r²SCAN single point with density of states (8 atoms, 10×10×10 k-mesh, 18×18×18 k-mesh for the density of states, spin-polarised): 59 s on 16 vCPUs (AMD EPYC)."]}}